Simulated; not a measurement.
{"material": "amorphous SiO₂/largely crystalline HfO₂ with an oxide layer of 75% Li and 25% Pr", "family": "dipole layers between amorphous silica and largely crystalline hafnia", "design": {"dopant": "Pr", "codopant": "Li", "share": 75}, "added_cations_1e14_per_cm2": {"Li": 5.44, "Pr": 1.81}, "method": "Learned potentials made this structure. NEP89 quenched the two films, and PET-MAD relaxed them, and then, with every mass set to 25 u, melted the middle of the stack at 5000 K, held it at 3200 K for 4.5 ps, cooled it to 1400 K in 9 ps and then to 100 K, and relaxed it. r²SCAN in our DFT code at 500 eV (PAW, Γ point, dipole correction) then relaxed it for up to 12 steps, towards 0.12 eV/Å. Atoms tagged 0 stayed where the potentials put them, and those tagged 2 moved as one body. The undoped stacks' and crystalline oxides' values were calculated beforehand in our DFT code, with the same PAW files. A threshold shift is the vacuum step of a blank, which is the same stack with a layer of HfO₂, less this stack's. The learned potential is poor for open 4f shells, so it melted La in place of Pr, and only the DFT relaxation tells the two apart. There Pr is trivalent, with its 4f electrons held in the core, so their levels are left out of the gap.", "check_against_measurements": "This method missed its check: for six elements, differences between mean shifts were 0.32 V off, where 0.25 was allowed and predicting no change gives 0.44. That supports a large change's direction, and not its size. The other quantities are unchecked. No measured shift was compared for Li. No measured shift was compared for Pr.", "limits": "There is no silicon channel, gate metal or fixed charge, and the layer was put at the interface by hand. The potentials have no explicit long-range electrostatics. PET-MAD's energies favour large dipoles more than r²SCAN's do, so it probably exaggerates differences between layers. The slab's free faces can set its gap. The melt's height is fixed by an assumed volume for each oxide, which the added thickness mostly repeats.", "note": "This is one small glass. Its step scatters from glass to glass by 0.6 to 1.2 V, depending on the layer, so only the mean of many is a prediction. A state's shares are as our DFT code divides it among the atoms, and another division would give other shares.", "caution": "Some of these results are doubtful; see the notes after them.", "zero_of_the_shifts": "The blank only adds HfO₂ to HfO₂, which should shift nothing, yet its vacuum step lies 0.26 ± 0.05 V from that of the stack with no layer, for an unknown cause. So the zero of these shifts is unsure by about that much, and those from the blank were mostly more negative than the measured ones.", "threshold_shift_of_all_cells_V": {"mean": -0.906, "standard_error": 0.068, "cells": 128, "mean_from_the_stack_with_no_layer": -0.641}, "r2SCAN": {"vacuum_step_hafnia_less_silica_eV": 0.187, "slab_gap_eV": 3.658, "highest_filled_state_shares": {"O": 0.95, "Si": 0.0, "Hf": 0.05, "Pr": 0.0, "Li": 0.0}, "lowest_empty_state_shares": {"O": 0.56, "Si": 0.07, "Hf": 0.21, "Pr": 0.11, "Li": 0.05}, "threshold_shift_V": -1.681, "largest_force_left_eV_per_angstrom": 0.12, "dopants": {"Li": {"effective_coordination_number": 2.89, "oxygen_bond_angstrom": 1.916, "share_of_its_oxygens_on_Si": 0.6, "share_of_its_oxygens_on_Hf": 0.67}, "Pr": {"effective_coordination_number": 5.14, "oxygen_bond_angstrom": 2.402, "share_of_its_oxygens_on_Si": 0.27, "share_of_its_oxygens_on_Hf": 0.82}}, "Si_O_Si_bridges": 41, "oxygens_on_one_Si": 14, "O_O_bonds": 0}, "HSE06_on_that_structure": {"vacuum_step_hafnia_less_silica_eV": 0.163, "slab_gap_eV": 4.653}, "structure_from_the_learned_potentials": {"cell_angstrom": [10.5, 10.5, 28.0], "elements": "O Si Si O O Si Si O O Si O O Si O O O O O Si O O O O O O O O O Si O O Si O O O Si Si O O O Si O O O Si O O Si O O Si Si Si O Si O O O O Si O O Si Si Si O Si Si O O O O Hf Hf O Hf Hf O O O Hf Hf O O O O O O O O O O Hf O O O Hf Hf Hf O O O O O O Hf O Hf O O O O O O O O O Hf Hf Hf O O O Hf O O O Hf O O Hf Hf Hf O O Hf O O Hf O O Hf O Hf Pr Li Li O Li O O O Pr Li O O Li Li", "tags": "10001011111010010011000010101010111011110000100001011100011010100010011012111211221212221212222112122111222112121122222121111112121121222211112211111111111111", "positions_angstrom": [[9.953, 10.385, 10.194], [2.773, 7.508, 6.134], [5.548, 6.995, 6.938], [3.584, 1.217, 7.879], [2.214, 1.515, 10.074], [3.217, 6.475, 8.645], [9.722, 5.72, 10.639], [4.743, 3.198, 12.56], [3.624, 9.859, 9.837], [8.627, 0.251, 14.308], [8.447, 2.495, 9.165], [2.497, 7.604, 7.734], [1.701, 1.95, 11.549], [8.548, 8.969, 5.976], [0.393, 4.509, 6.713], [4.608, 0.107, 12.618], [6.854, 7.806, 7.45], [10.115, 5.268, 9.076], [3.584, 0.966, 9.436], [5.009, 7.819, 13.735], [9.142, 8.653, 8.547], [6.147, 5.694, 6.177], [2.276, 0.732, 5.747], [8.913, 0.657, 7.514], [0.39, 6.126, 11.699], [10.33, 0.14, 5.369], [3.436, 5.465, 12.773], [8.212, 4.478, 7.42], [3.122, 10.098, 12.999], [4.796, 1.503, 5.597], [9.006, 4.307, 11.183], [2.027, 4.667, 6.667], [3.15, 7.103, 10.145], [9.272, 1.426, 15.237], [4.855, 1.907, 9.897], [0.05, 9.358, 8.967], [5.294, 3.474, 9.582], [0.107, 1.956, 11.589], [9.398, 10.375, 12.859], [2.62, 8.799, 12.054], [6.69, 4.342, 6.878], [7.545, 0.778, 5.253], [4.416, 7.71, 5.982], [2.776, 3.269, 6.257], [9.496, 0.788, 11.485], [5.593, 3.934, 8.02], [2.401, 5.958, 5.699], [9.656, 5.201, 7.529], [9.346, 6.672, 6.918], [8.156, 1.779, 11.601], [8.824, 0.057, 5.982], [3.664, 4.155, 11.857], [2.662, 8.628, 10.422], [1.138, 8.601, 9.875], [1.202, 10.078, 6.074], [2.55, 5.073, 8.155], [4.798, 6.534, 8.299], [8.552, 6.817, 10.613], [4.166, 4.411, 10.299], [6.364, 1.635, 6.01], [6.637, 3.754, 10.468], [6.475, 1.238, 7.592], [8.128, 3.095, 10.627], [3.366, 1.736, 6.364], [7.773, 1.135, 8.576], [0.888, 9.844, 7.665], [6.256, 7.646, 12.669], [8.456, 7.984, 7.242], [6.737, 3.186, 5.765], [6.319, 8.441, 11.303], [7.293, 0.076, 9.67], [1.851, 8.677, 5.481], [3.137, 5.919, 17.348], [4.649, 2.155, 22.321], [1.294, 4.942, 16.909], [8.159, 3.317, 18.629], [5.54, 1.695, 13.609], [2.898, 1.006, 22.745], [6.665, 4.689, 19.05], [6.233, 3.061, 14.945], [2.896, 10.072, 21.218], [6.402, 10.071, 21.216], [4.252, 1.448, 15.078], [4.649, 3.408, 20.739], [8.291, 4.521, 16.938], [6.401, 8.698, 22.686], [9.899, 8.697, 22.697], [8.16, 8.66, 20.734], [6.16, 5.997, 12.577], [2.897, 6.259, 22.746], [6.377, 9.663, 19.098], [4.649, 0.683, 20.93], [9.896, 4.817, 21.222], [8.148, 5.936, 20.926], [6.4, 1.006, 22.744], [3.31, 1.959, 17.316], [6.547, 5.816, 17.411], [4.648, 7.405, 22.318], [4.931, 5.907, 14.279], [1.141, 8.659, 20.734], [8.151, 3.41, 20.737], [9.808, 9.872, 18.828], [4.823, 4.672, 16.659], [2.614, 7.789, 17.706], [1.148, 0.686, 20.929], [2.895, 4.818, 21.224], [4.647, 5.933, 20.931], [1.17, 8.839, 18.639], [5.03, 6.957, 18.002], [6.4, 3.447, 22.692], [8.023, 7.238, 17.345], [8.151, 0.686, 20.926], [2.888, 4.826, 19.019], [2.915, 9.911, 19.12], [1.148, 3.408, 20.742], [2.894, 8.698, 22.686], [6.399, 6.258, 22.745], [8.151, 2.153, 22.32], [6.399, 4.819, 21.221], [8.257, 7.541, 15.309], [4.65, 8.658, 20.734], [8.818, 9.548, 15.485], [4.633, 9.78, 16.832], [10.014, 5.748, 17.318], [3.185, 6.282, 15.248], [6.803, 2.223, 17.571], [0.051, 7.267, 18.348], [8.15, 7.405, 22.317], [2.159, 0.865, 12.634], [9.894, 3.445, 22.696], [9.728, 0.363, 17.06], [5.147, 2.676, 16.612], [1.145, 7.406, 22.319], [7.702, 7.968, 13.437], [9.896, 6.254, 22.747], [9.899, 10.067, 21.22], [9.898, 1.002, 22.747], [1.146, 5.934, 20.931], [4.679, 8.873, 18.6], [9.968, 6.611, 15.289], [9.732, 2.082, 17.956], [3.099, 0.179, 16.225], [2.898, 3.448, 22.697], [1.148, 2.152, 22.324], [1.519, 3.049, 18.476], [5.912, 10.206, 10.982], [8.007, 2.966, 15.656], [9.861, 4.56, 19.025], [7.309, 8.631, 9.721], [1.12, 10.328, 16.96], [2.704, 9.661, 14.489], [2.204, 3.442, 11.843], [1.578, 6.727, 13.549], [8.629, 8.241, 11.824], [7.103, 0.511, 13.954], [6.632, 6.259, 15.371], [7.104, 5.635, 11.073], [8.066, 8.632, 18.903]]}, "structure_after_r2SCAN": {"cell_angstrom": [10.5, 10.5, 28.0], "elements": "O Si Si O O Si Si O O Si O O Si O O O O O Si O O O O O O O O O Si O O Si O O O Si Si O O O Si O O O Si O O Si O O Si Si Si O Si O O O O Si O O Si Si Si O Si Si O O O O Hf Hf O Hf Hf O O O Hf Hf O O O O O O O O O O Hf O O O Hf Hf Hf O O O O O O Hf O Hf O O O O O O O O O Hf Hf Hf O O O Hf O O O Hf O O Hf Hf Hf O O Hf O O Hf O O Hf O Hf Pr Li Li O Li O O O Pr Li O O Li Li", "tags": "10001011111010010011000010101010111011110000100001011100011010100010011012111211221212221212222112122111222112121122222121111112121121222211112211111111111111", "positions_angstrom": [[9.986, 10.449, 10.107], [2.773, 7.508, 6.134], [5.548, 6.995, 6.938], [3.584, 1.217, 7.879], [2.242, 1.5, 10.101], [3.217, 6.475, 8.645], [9.726, 5.758, 10.624], [4.824, 3.318, 12.636], [3.614, 9.829, 9.77], [8.676, 0.134, 14.174], [8.458, 2.496, 9.152], [2.497, 7.604, 7.734], [1.714, 1.936, 11.573], [8.548, 8.969, 5.976], [0.393, 4.509, 6.713], [4.598, 0.178, 12.449], [6.854, 7.806, 7.45], [10.115, 5.268, 9.076], [3.591, 0.946, 9.436], [5.158, 7.762, 13.675], [9.142, 8.653, 8.547], [6.147, 5.694, 6.177], [2.276, 0.732, 5.747], [8.913, 0.657, 7.514], [0.378, 6.199, 11.66], [10.33, 0.14, 5.369], [3.481, 5.536, 12.629], [8.212, 4.478, 7.42], [3.172, 10.118, 12.952], [4.796, 1.503, 5.597], [8.984, 4.349, 11.159], [2.027, 4.667, 6.667], [3.14, 7.094, 10.136], [9.341, 1.328, 15.048], [4.88, 1.867, 9.89], [0.05, 9.358, 8.967], [5.293, 3.439, 9.568], [0.118, 1.982, 11.553], [9.452, 10.299, 12.712], [2.644, 8.81, 12.022], [6.69, 4.342, 6.878], [7.545, 0.778, 5.253], [4.416, 7.71, 5.982], [2.776, 3.269, 6.257], [9.517, 0.807, 11.42], [5.593, 3.934, 8.02], [2.401, 5.958, 5.699], [9.656, 5.201, 7.529], [9.346, 6.672, 6.918], [8.177, 1.803, 11.588], [8.824, 0.057, 5.982], [3.696, 4.156, 11.848], [2.664, 8.621, 10.398], [1.128, 8.599, 9.88], [1.202, 10.078, 6.074], [2.55, 5.073, 8.155], [4.798, 6.534, 8.299], [8.552, 6.851, 10.509], [4.146, 4.346, 10.264], [6.364, 1.635, 6.01], [6.637, 3.733, 10.437], [6.475, 1.238, 7.592], [8.139, 3.116, 10.609], [3.366, 1.736, 6.364], [7.773, 1.135, 8.576], [0.888, 9.844, 7.665], [6.339, 7.629, 12.539], [8.456, 7.984, 7.242], [6.737, 3.186, 5.765], [6.258, 8.441, 11.187], [7.317, 0.083, 9.675], [1.851, 8.677, 5.481], [3.405, 5.849, 17.15], [4.946, 2.078, 22.056], [1.539, 4.851, 16.674], [8.427, 3.226, 18.386], [5.684, 1.66, 13.49], [3.195, 0.93, 22.48], [6.945, 4.611, 18.788], [6.511, 2.901, 14.814], [3.193, 9.996, 20.953], [6.698, 9.994, 20.951], [4.453, 1.378, 14.972], [4.945, 3.331, 20.474], [8.561, 4.408, 16.674], [6.698, 8.622, 22.421], [10.196, 8.62, 22.432], [8.456, 8.583, 20.47], [6.226, 5.986, 12.386], [3.193, 6.182, 22.482], [6.684, 9.554, 18.826], [4.946, 0.607, 20.665], [10.193, 4.741, 20.957], [8.445, 5.859, 20.662], [6.696, 0.929, 22.479], [3.561, 1.896, 17.206], [6.803, 5.7, 17.139], [4.945, 7.329, 22.053], [5.074, 5.814, 14.113], [1.437, 8.583, 20.47], [8.448, 3.333, 20.472], [10.059, 9.801, 18.616], [5.06, 4.586, 16.383], [2.915, 7.719, 17.546], [1.444, 0.61, 20.664], [3.192, 4.742, 20.96], [4.944, 5.856, 20.666], [1.438, 8.783, 18.396], [5.311, 6.858, 17.733], [6.697, 3.371, 22.427], [8.287, 7.104, 17.078], [8.448, 0.61, 20.661], [3.165, 4.747, 18.782], [3.209, 9.89, 18.792], [1.444, 3.332, 20.477], [3.191, 8.622, 22.421], [6.695, 6.181, 22.48], [8.448, 2.077, 22.055], [6.695, 4.743, 20.956], [8.464, 7.42, 15.062], [4.946, 8.581, 20.47], [8.972, 9.429, 15.304], [4.964, 9.701, 16.605], [10.269, 5.665, 17.07], [3.358, 6.227, 15.1], [7.027, 2.112, 17.458], [0.325, 7.23, 18.015], [8.447, 7.329, 22.052], [2.109, 0.825, 12.66], [10.191, 3.369, 22.431], [9.931, 0.267, 16.863], [5.391, 2.582, 16.482], [1.442, 7.33, 22.054], [7.821, 7.93, 13.238], [10.192, 6.177, 22.482], [10.196, 9.991, 20.955], [10.195, 0.926, 22.482], [1.443, 5.858, 20.666], [4.983, 8.769, 18.355], [10.22, 6.551, 15.006], [10.006, 2.001, 17.718], [3.362, 0.096, 16.199], [3.195, 3.372, 22.432], [1.444, 2.076, 22.059], [1.731, 3.011, 18.219], [5.899, 10.192, 10.936], [8.307, 2.955, 15.36], [10.14, 4.502, 18.764], [7.357, 8.638, 9.734], [1.318, 10.246, 16.736], [2.873, 9.616, 14.439], [2.262, 3.399, 11.9], [1.718, 6.815, 13.5], [8.868, 8.224, 11.754], [7.147, 0.329, 13.797], [6.88, 6.113, 15.099], [7.118, 5.662, 10.884], [8.34, 8.525, 18.646]]}, "notes_on_the_results": {"known_limit": "Where our DFT code holds a lanthanide's 4f shell in the core, it uses pslibrary's PAW files with an added f projector. That projector was set by agreement with VASP, so a repeat in VASP isn't wholly independent. "}, "run_times": ["melt and quench of 2 cells with the learned potential PET-MAD, 64 runs (158 atoms): 2,025 to 6,160 s each on 4 vCPUs (AMD EPYC, Intel Xeon).", "r²SCAN relaxation in our DFT code, 128 runs (158 atoms): 114 to 981 s each on 16 vCPUs (AMD EPYC, Intel Xeon).", "HSE06 single point in our DFT code, 4 runs (158 atoms): 711 to 928 s each on 16 vCPUs (Intel Xeon)."]}